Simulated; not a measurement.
{"formula": "Sr4Cu2WMoO12", "space_group": "P4/m", "property": "orbital make-up of the electronic states", "method": {"name": "r²SCAN+U (U = 3 eV on Cu, 3 eV on W and 2.7 eV on Mo), with Löwdin's projections of the states", "program": "our DFT code", "known_error": "In our tests on eleven compounds of Cr to Ni, VASP's U, which acts on other orbitals than our DFT code's, gave the d states 1 to 9 points more of the valence edge, in one made the lowest empty state another band's, and moved the d states' centre up by up to 0.4 eV and the anion's p down by up to 0.6 in the five where those were compared, while another choice of orbitals often changes a share by 10 to 60% of itself."}, "notes": ["Our DFT code projects the states on free atoms' orbitals, made orthogonal by Löwdin's method, and our own script averages over energy, so counts and shares are approximate.", "A shell's centre is the mean energy of the middle 80% of its filled states, over all its element's atoms, and its marks are the means around their 10% and 90% points. Its count includes its share of the bonds, so a formally empty shell has one too.", "What a shell has below the lowest energy that is counted, as in the 2s bands of N, O and F, is left out, so its count can be short.", "Energies are from the valence-band top, and states are counted down to −12 eV. A shell may have gaps between its marks, so its centre is a mean and needn't be a level. Weight in a distant band can pull a mark far out, and the centre too.", "The U lowers the filled states of the shell that it acts on and raises the empty ones, so these figures depend on its size.", "The shares of the highest filled and the lowest empty state are means over any states that are degenerate with them. Those within 0.3 eV can differ, since a flatter band nearby can outweigh that state.", "The rest of the states lies in shells that aren't named, such as most elements' outer s, or in no orbital, as between the atoms. Most metals' empty p shells aren't projected on, so their neighbours' counts and shares take in part of that weight.", "The empty d shell of Sr is projected on for the shares, and not for the counts.", "The d shell of Sr is wide enough to take in part of the neighbours' states, so its weight in the filled states can be too high.", "These states are calculated without spin–orbit coupling, which would split W 5d.", "The remaining notes are on the crystal's structure and ground state.", "In our tests on ten oxides and oxychlorides of divalent Cu, the gap in r²SCAN with a U missed measured ones by 0.4 eV on average, and was from 1.0 too narrow to 0.4 too wide.", "r²SCAN+U can choose the wrong magnetic order, or give one to a crystal that really has none."], "caution": "The crystal's structure or ground state is in some doubt; see the notes after the results.", "structure": {"cell": {"a": 5.404, "c": 8.489}, "sites": [["Sr", "4i", 0, 0.5, 0.2488], ["Cu", "1a", 0, 0, 0], ["Cu", "1d", 0.5, 0.5, 0.5], ["W", "1b", 0, 0, 0.5], ["Mo", "1c", 0.5, 0.5, 0], ["O", "2g", 0, 0, 0.2739], ["O", "2h", 0.5, 0.5, 0.2253], ["O", "4j", 0.2079, 0.2998, 0], ["O", "4k", 0.1987, 0.7064, 0.5]], "relaxed_in": "r²SCAN+U (U = 3 eV on Cu, 3 eV on W and 2.7 eV on Mo)", "starting_structure": "a calculated one from the Alexandria database"}, "values": {"filled_shells": {"Cu 3d": {"electrons_per_atom": 9.1, "centre_eV": -3.46, "lower_mark_eV": -5.5, "upper_mark_eV": -1.1}, "W 5d": {"electrons_per_atom": 3.0, "centre_eV": -4.59, "lower_mark_eV": -5.8, "upper_mark_eV": -3.1}, "Mo 4d": {"electrons_per_atom": 3.3, "centre_eV": -4.63, "lower_mark_eV": -5.9, "upper_mark_eV": -3.0}, "O 2p": {"electrons_per_atom": 5.1, "centre_eV": -2.59, "lower_mark_eV": -5.2, "upper_mark_eV": -0.8}}, "shares_within_0.3_eV_of_the_valence_band_top_percent": {"O 2p": 65, "Cu 3d": 31, "the rest": 3}, "shares_within_0.3_eV_of_the_conduction_band_bottom_percent": {"Cu 3d": 58, "O 2p": 22, "Mo 4d": 11, "W 5d": 3, "Sr 4d": 1, "the rest": 6}, "shares_of_the_highest_filled_state_percent": {"O 2p": 65, "Cu 3d": 32, "the rest": 3}, "shares_of_the_lowest_empty_state_percent": {"Cu 3d": 54, "O 2p": 21, "Mo 4d": 19, "Sr 4d": 1, "the rest": 5}}, "ground_state": {"method": "r²SCAN+U", "program": "our DFT code", "energy_above_hull_meV_per_atom": 25, "magnetic_order": "antiferromagnetic"}, "notes_on_the_results": {"notes": ["The remaining notes are on the crystal's structure and ground state.", "The electrons with a U may settle in several states, and this is the lowest that a search found in this cell."]}, "run_times": {"this_property": ["Our DFT code, r²SCAN+U single point with density of states, 2 runs (40 atoms, 45 k-points, 350-point k-mesh for the density of states, spin-polarised): 6.7 to 8.4 min each on 16 vCPUs (AMD EPYC).", "Of these, the runs added for the analysis of the shells (methods run: r²SCAN+U) used 2.2 vCPU-hours.", "Of these, the runs added for the analysis of the band edges (methods run: r²SCAN+U) used 1.8 vCPU-hours.", "A calculation may also rest on runs that weren't added for it."]}}